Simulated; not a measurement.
{"formula": "La3FeSb", "space_group": "Pm-3m", "property": "Mössbauer parameters", "of": {"nucleus": "121Sb"}, "method": {"name": "r²SCAN+rVV10", "program": "dft", "known_error": "In our tests its isomer shifts missed 16 measured ones by 0.5 mm/s on average, and its quadrupole couplings missed 83 measured ones of various elements, three of them Sb's, by 10% in the median."}, "notes": ["The parameters are for atoms at rest. Velocities are for the γ ray of 37.13 keV.", "The isomer shift is against InSb, from the density at the nucleus by a straight line that is fitted to the measured shifts of 16 sites. In our tests that line put InSb itself at +0.47 mm/s, and not at zero. How well it ranks similar crystals hasn't been tested.", "The values leave out spin–orbit coupling.", "The remaining notes are on the crystal's structure and ground state.", "r²SCAN puts the magnetic metals Cr, Fe and Co too low in energy beside many of their compounds, so one that has been made can seem unstable, most of all where that element is among its competing phases."], "structure": {"cell": {"a": 5.192}, "sites": [["La", "3c", 0, 0.5, 0.5], ["Fe", "1b", 0.5, 0.5, 0.5], ["Sb", "1a", 0, 0, 0]], "relaxed_in": "r²SCAN+rVV10", "starting_structure": "a calculated one from the Alexandria database"}, "values": {"sites": {"Sb": {"isomer_shift_mm_per_s": 1.44, "quadrupole_coupling_mm_per_s": 0}}}, "ground_state": {"method": "r²SCAN+rVV10", "program": "dft", "energy_above_hull_meV_per_atom": 174, "magnetic_order": "none"}, "notes_on_the_results": {"notes": ["By Löwdin's projections, Sb's valence shell holds 1.57 s and 3.86 p electrons. These counts move charge from anions to cations, so they compare only between sites with like neighbours, and to about 0.03 electron. In a few test crystals an s electron was worth about −19 mm/s of shift, and a p electron +1."]}, "run_times": {"this_property": ["r²SCAN+rVV10 single point with electric field gradients, 2 runs (5 atoms): 16 s (1,372 k-points) and 22 s (2,916 k-points) on 4 vCPUs (AMD EPYC).", "r²SCAN+rVV10 single point (5 atoms, 686 k-points): 14 s on 4 vCPUs (AMD EPYC).", "Together these used 3.5 vCPU-minutes."]}}